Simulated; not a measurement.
{"formula": "BaV(SO4)2", "space_group": "R-3", "property": "band gap", "method": {"name": "HSE06, without phonons or spin–orbit coupling", "program": "dft", "known_error": "In our tests on seven magnetic oxides of Ti or V, HSE06's gap was 0.9 to 2.2 eV wider than the measured one."}, "notes": ["The least direct gap is taken within one spin.", "Excitations within a partly filled d shell can absorb light far below this gap.", "Coordinates of k are in the reciprocal axes of the conventional cell.", "The remaining notes are on the crystal's structure and ground state.", "r²SCAN+U can choose the wrong magnetic order, or give one to a crystal that really has none."], "caution": "The crystal's structure or ground state is in some doubt; see the notes after the results.", "values": {"band_gap_eV": 4.76, "gap_type": "indirect", "valence_top_at": "zone-boundary point k = (0.5, 0, 0.5)", "conduction_bottom_at": "Γ", "least_direct_gap_eV": 4.79, "least_direct_gap_at": "Γ", "sizes_of_the_largest_moments_within_atomic_spheres_μB": {"V": 2.33}}, "structure": {"cell": {"a": 4.932, "c": 22.141}, "sites": [["Ba", "3a", 0, 0, 0], ["V", "3b", 0, 0, 0.5], ["S", "6c", 0, 0, 0.2449], ["O", "6c", 0, 0, 0.312], ["O", "18f", 0.0133, 0.2922, 0.2246]], "relaxed_in": "r²SCAN+U (U = 1 eV on V)", "starting_structure": "a calculated one from the Alexandria database"}, "ground_state": {"method": "r²SCAN+U", "program": "dft", "energy_above_hull_meV_per_atom": 44, "band_gap_eV": 3.74, "magnetic_order": "ferromagnetic", "kind_of_order_is_decided_in_this_method": false}, "notes_on_the_results": {"notes": ["Both edges belong to the majority spin.", "The remaining notes are on the crystal's structure and ground state.", "The magnetic order is undecided, since the lowest states are too close to rank with confidence."]}, "run_times": {"this_property": ["HSE06 single point with band energies (12 atoms, 32 k-points, bands at 2 k-points, spin-polarised): 17 s on 16 vCPUs (AMD EPYC)."]}}